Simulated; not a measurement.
{"formula": "Ag2GeS3", "space_group": "Cmc2_1", "property": "an insulator's quasiparticle gap, as photoemission measures it", "method": {"name": "G₀W₀, starting from the crystal as relaxed in r²SCAN", "program": "dft", "settings": {"start": "r²SCAN"}, "as_run": ["G₀W₀ from r²SCAN, by the DFT code, on the structure that r²SCAN relaxed in the DFT code, with the screening's full dependence on frequency and without spin–orbit coupling or phonons."], "by_quantity": ["band gap, least direct gap: G₀W₀ from r²SCAN"], "in_general": "One step of many-body perturbation theory corrects a starting functional's band edges for screened exchange and correlation. Excitons, phonons and spin–orbit coupling, which usually lower absorption edges, are left out. Started from r²SCAN it averaged 0.1 eV above 24 simple solids' measured gaps, and started from HSE06 0.3, scattering by 0.2. Those tests extrapolated the basis, where this calculation takes the DFT code's correction for it, and their errors needn't hold where compact d or f levels form a band edge. The DFT code calculates the quasiparticle levels. Our own scripts extrapolate them in k-points, apply the DFT code's correction for the incomplete basis, interpolate the corrections onto the crystal's denser bands, and for heavy atoms may estimate spin–orbit coupling from its effect in r²SCAN."}, "notes": ["G₀W₀ from r²SCAN, by the DFT code, on the structure that r²SCAN relaxed in the DFT code, with the screening's full dependence on frequency and without spin–orbit coupling or phonons."], "caution": "Some of these results are doubtful; see the notes after them.", "values": {"band_gap_by_G₀W₀_from_r²SCAN_in_eV": 1.89, "least_direct_gap_by_G₀W₀_from_r²SCAN_in_eV": 1.99, "excess_of_the_least_direct_gap_over_the_band_gap_by_G₀W₀_from_r²SCAN_in_eV": 0.11}, "structure": {"cell": {"a": 11.814, "b": 7.04, "c": 6.451}, "sites": [["Ag", "8b", 0.1549, 0.1475, 0], ["Ge", "4a", 0, 0.3407, 0.4713], ["S", "4a", 0, 0.3592, 0.8348], ["S", "8b", 0.1565, 0.1956, 0.3889]], "relaxed_in": "r²SCAN", "starting_structure": "a calculated one from the Materials Project"}, "notes_on_the_results": {"notes": ["Band gap by G₀W₀: 1.89 eV, indirect, from the zone-boundary point k = (1, 0, 0) to Γ. The least direct gap is 1.99 eV, at Γ. Here k is in the reciprocal axes of the conventional cell.", "In r²SCAN, G₀W₀'s two edge states lie 0.96 eV apart. With bare exact exchange in place of r²SCAN's exchange and correlation they would lie 7.9 eV apart, so screening takes back 6.0 eV. The quasiparticles' weights Z are 0.75 at the top and 0.78 at the bottom.", "Convergence: 64 k-points, with the screening and the empty bands cut off at 100 eV, give an unconverged 1.58 eV between the final edge states. Extrapolating the mesh, from 27 and 64 points, changes that by +0.02 eV. The DFT code's own correction for the incomplete basis, taken from two further runs on that finer mesh, one without it and one with it and with the program's own choice of bands and screening cutoff, changes those states' separation by +0.28 eV. The numerical error is about ±0.25 eV, mostly from the basis. That error's share from the basis isn't measured for this crystal, but is taken as 40% of the correction, and at least 0.25 eV.", "The compact d levels of Ag converge very slowly with the basis in GW, so where they form a band edge, the gap rests on the DFT code's correction for that basis, and may be off by a few tenths of an eV. Spin–orbit coupling changes r²SCAN's gap by under 0.02 eV."], "on_the_method": {"caveats": ["The compact d levels of Ag converge very slowly with the basis in GW, so where they form a band edge, the gap rests on the DFT code's correction for that basis, and may be off by a few tenths of an eV.", "The numerical error is about ±0.25 eV, mostly from the basis. That error's share from the basis isn't measured for this crystal, but is taken as 40% of the correction, and at least 0.25 eV."], "uncertainty_of_the_calculation": {"band gap": "0.25 eV"}}}, "run_times": {"this_calculation": ["G₀W₀@r²SCAN quasiparticle energies with their ground state (12 atoms, 3×3×3 k-mesh, 679 bands, 100 eV screening cutoff): 26 s on 16 vCPUs (AMD EPYC).", "G₀W₀@r²SCAN quasiparticle energies with their ground state (12 atoms, 64 k-points, 679 bands, 100 eV screening cutoff): 67 s on 60 vCPUs (Intel Xeon).", "G₀W₀@r²SCAN quasiparticle energies without the basis correction, with their ground state (12 atoms, 64 k-points, 679 bands, 100 eV screening cutoff): 3.4 min on 16 vCPUs (Intel Xeon).", "G₀W₀@r²SCAN quasiparticle energies with the basis correction, with their ground state (12 atoms, 64 k-points, 415 bands, 100 eV screening cutoff): 2.3 min on 16 vCPUs (Intel Xeon).", "r²SCAN single point with band energies, 2 runs (12 atoms, 96 k-points): 18 s (bands at 2 k-points) and 20 s (bands at 18 k-points) on 4 vCPUs (AMD EPYC).", "r²SCAN+SOC single point with band energies (12 atoms, 72 k-points, with a search for the band edges over many further k-points): 24 s on 16 vCPUs (Intel Xeon).", "Together these used 2.9 vCPU-hours."]}}